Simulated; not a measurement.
{"formula": "TaNb2WSe8", "space_group": "Imm2", "property": "orbital make-up of the electronic states", "method": {"name": "r²SCAN+rVV10, with Löwdin's projections of the states", "program": "our DFT code", "known_error": "In our tests on 61 crystals, our DFT code and VASP agreed within 0.05 eV on a centre and 1 point on a share nine times in ten, but another choice of orbitals often changes a share by 10 to 60% of itself, and typically moves a centre by 0.1 eV, or by 0.3 for an early metal's d and 0.7 for a metal's p."}, "notes": ["Our DFT code projects the states on free atoms' orbitals, made orthogonal by Löwdin's method, and our own script averages over energy, so counts and shares are approximate.", "A shell's centre is the mean energy of the middle 80% of its filled states, over all its element's atoms, and its marks are the means around their 10% and 90% points. Its count includes its share of the bonds, so a formally empty shell has one too.", "Energies are from the Fermi level, and states are counted down to −17 eV. A shell may have gaps between its marks, so its centre is a mean and needn't be a level. Weight in a distant band can pull a mark far out, and the centre too.", "Densities of states are of both spins, and are converged to about 5%, except beside narrow peaks and in dips. Those at the Fermi level are averaged over about 0.1 eV, so beside a steep edge they take in its tail.", "The rest of the states lies in shells that aren't named, such as most elements' outer s, or in no orbital, as between the atoms. Most metals' empty p shells aren't projected on, so their neighbours' counts and shares take in part of that weight.", "These states are calculated without spin–orbit coupling, which would split Se 4p, Ta 5d and W 5d.", "The remaining notes are on the crystal's structure and ground state.", "r²SCAN+rVV10 can give a metal moments that are too large, or that the real one lacks, and can choose the wrong order."], "values": {"filled_shells": {"Ta 5d": {"electrons_per_atom": 3.9, "centre_eV": null, "lower_mark_eV": null, "upper_mark_eV": -0.4}, "Nb 4d": {"electrons_per_atom": 4.1, "centre_eV": -2.83, "lower_mark_eV": null, "upper_mark_eV": -0.5}, "W 5d": {"electrons_per_atom": 4.9, "centre_eV": -2.78, "lower_mark_eV": null, "upper_mark_eV": -0.4}, "Se 4p": {"electrons_per_atom": 4.3, "centre_eV": -3.09, "lower_mark_eV": -5.2, "upper_mark_eV": -1.1}}, "states_at_the_fermi_level_per_eV_per_atom": 0.24, "mean_states_per_eV_per_atom_in_ranges_from_the_fermi_level": {"−1.5 to 0 eV": 0.58, "−0.3 to 0 eV": 0.34, "0 to 0.3 eV": 0.43, "0 to 1.5 eV": 0.17}, "shares_at_the_fermi_level_percent": {"W 5d": 30, "Ta 5d": 26, "Se 4p": 21, "Nb 4d": 19, "the rest": 5}, "states_at_the_fermi_level_per_eV_per_atom_of_its_element": {"Ta 5d": 0.73, "Nb 4d": 0.27, "W 5d": 0.85, "Se 4p": 0.074}}, "structure": {"cell": {"a": 3.424, "b": 25.707, "c": 5.937}, "sites": [["Ta", "2a", 0, 0, 0], ["Nb", "4d", 0, 0.2499, 0.0064], ["W", "2b", 0, 0.5, 0.0137], ["Se", "4d", 0, 0.0628, 0.344], ["Se", "4d", 0, 0.1846, 0.6735], ["Se", "4d", 0, 0.3155, 0.6739], ["Se", "4d", 0, 0.4351, 0.3379]], "relaxed_in": "r²SCAN+rVV10", "starting_structure": "a calculated one, made by putting other elements into a structure from the Materials Project or the Crystallography Open Database and relaxing it with the learned potential PET-OMat"}, "ground_state": {"method": "r²SCAN+rVV10", "program": "our DFT code", "energy_above_hull_meV_per_atom": 14, "magnetic_order": "antiferromagnetic"}, "notes_on_the_results": {"notes": ["Part of Ta 5d lies far down, among the s bands, which pull its lower mark down to −8.7 eV, and can pull its centre too, which comes out at −2.84 eV, so neither is given as a value.", "Part of Nb 4d lies far down, among the s bands, which pull its lower mark down to −8.2 eV, so that isn't given as a value.", "Part of W 5d lies far down, among the s bands, which pull its lower mark down to −7.5 eV, so that isn't given as a value.", "Within 1.5 eV of the Fermi level the density of states, per eV and atom and averaged over about 0.1 eV, is highest (0.92) at the lower end of that range. Unaveraged, it is under 0.002, as in a gap or a very light band, from about +1.12 to +1.57 eV."]}, "run_times": {"this_property": ["Our DFT code, r²SCAN+rVV10 single point with density of states (24 atoms, 363 k-points, 2,166-point k-mesh for the density of states, spin-polarised): 28 min on 16 vCPUs (AMD EPYC)."]}}